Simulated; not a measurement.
{"formula": "Pt2ZrGe", "space_group": "Cmcm", "property": "electric field gradients and quadrupole couplings", "method": {"name": "r²SCAN", "program": "dft", "known_error": "These runs use's own PAW data, which differ from the ground state's."}, "notes": ["The gradients are for atoms at rest. Vzz is the tensor's principal value of largest size. A coupling is the size of eQVzz/h, for the isotope's tabulated quadrupole moment Q (Stone, IAEA, INDC(NDS)-0833, 2021).", "Spin–orbit coupling is left out, which can move the gradients at and beside Pt. In our tests it moved some heavy elements' by next to nothing, and Bi's in Bi₂Se₃ by over half.", "We haven't compared a gradient at Pt with measurement, so the known error doesn't cover it."], "caution": "Some of these results are doubtful; see the notes after them.", "structure": {"cell": {"a": 3.872, "b": 9.944, "c": 6.99}, "sites": [["Pt", "8f", 0, 0.1322, 0.0498], ["Zr", "4c", 0, 0.4465, 0.25], ["Ge", "4c", 0, 0.7301, 0.25]], "relaxed_in": "r²SCAN", "starting_structure": "a guess, made by putting other elements into a known structure and scaling its cell"}, "values": {"sites": {"Pt": {"Vzz_1e21_V_per_m2": 8.74, "asymmetry": 0.87, "Vzz_axis": "along a"}, "Zr": {"Vzz_1e21_V_per_m2": -2.58, "asymmetry": 0.83, "isotope": "91Zr", "quadrupole_coupling_size_MHz": 11.0, "highest_NQR_line_MHz": 2.99}, "Ge": {"Vzz_1e21_V_per_m2": -1.06, "asymmetry": 0.25, "isotope": "73Ge", "quadrupole_coupling_size_MHz": 5.04, "highest_NQR_line_MHz": 0.835}}}, "ground_state": {"method": "r²SCAN", "program": "dft", "energy_above_hull_meV_per_atom": 63, "magnetic_order": "none"}, "notes_on_the_results": {"notes": ["By Löwdin's projections in the DFT code, Pt's d orbitals hold 8.96 electrons, and dxy + dx²−y² − (dxz + dyz)/2 − dz² is −0.04, with z along the axis of Vzz. These counts move charge from anions to cations, so they compare only between sites with like neighbours, and to about 0.03 electron. A positive imbalance makes Vzz more positive, but uneven p orbitals, which aren't counted, often outweigh it.", "The gradient at Pt is what is left of large parts that cancel.", "At Zr and Ge, a coarser mesh of k-points may change the gradient by up to a quarter, or by 0.04 × 10²¹ V/m² where it is small.", "Where the asymmetry is near 1, Vzz's sign and axis say little."]}, "run_times": {"this_property": ["r²SCAN single point with electric field gradients (8 atoms, 2,880 k-points): 3.7 min on 4 vCPUs (Intel Xeon).", "r²SCAN single point with electric field gradients on a coarser k-mesh as a check (8 atoms, 1,470 k-points): 3.2 min on 4 vCPUs (Intel Xeon).", "r²SCAN single point (8 atoms, 750 k-points): 35 s on 4 vCPUs (AMD EPYC).", "Together these used 30 vCPU-minutes."]}}